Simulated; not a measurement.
{"formula": "TiS3", "space_group": "P2_1/m", "property": "relaxed structure and ground state", "method": {"name": "PBE0", "program": "dft", "in_general": "The crystal is relaxed with density functional theory in a plane-wave PAW code, using PBE0, a hybrid functional with a quarter of exact exchange, with spin. DFT starts from a learned potential's guess (PET-MAD or PET-OMat) where that lies near the starting structure, and from the starting structure too where the guess goes far. A few collinear magnetic orders are tried wherever a moment survives, and the relaxation keeps the starting symmetry unless such an order lowers it. All this is at 0 K, for perfectly ordered crystals, without zero-point energy, spin–orbit coupling, a Hubbard U or long-range dispersion forces. Here r²SCAN relaxes each crystal first and searches its magnetic orders. PBE0 then relaxes it again on a coarser k-mesh, and its energy is corrected to the usual mesh by the change that r²SCAN shows between the two. In HSE06, where we tested it, that leaves an error of about 2 meV per atom in an insulator, and up to 20 in a metal. Where both functionals give a crystal no moments and a gap of over 0.15 eV, and r²SCAN shows that the coarser mesh displaces its structure, that is corrected in the same way."}, "values": {"volume_Å3_per_atom": 20.05, "density_g_per_cm3": 2.98, "band_gap_eV": 1.73, "least_direct_gap_eV": 1.74, "magnetic_order": "none"}, "structure": {"cell": {"a": 5.005, "b": 3.396, "c": 9.498, "beta": 96.47}, "sites": [["Ti", "2e", 0.2199, 0.25, 0.3596], ["S", "2e", 0.0156, 0.25, 0.7981], ["S", "2e", 0.6111, 0.25, 0.7976], ["S", "2e", 0.7403, 0.25, 0.4543]], "relaxed_in": "PBE0", "starting_structure": "a measured one from the Crystallography Open Database", "before_relaxation": {"space_group": "P2_1/m", "cell": {"a": 4.948, "b": 3.379, "c": 8.748, "beta": 97.62}, "sites": [["Ti", "2e", 0.2128, 0.25, 0.349], ["S", "2e", 0.0386, 0.25, 0.8236], ["S", "2e", 0.6117, 0.25, 0.827], ["S", "2e", 0.7399, 0.25, 0.4486]]}}, "measured": ["Measured at 293 K: a = 4.948 Å, b = 3.379 Å, c = 8.748 Å and β = 97.62° (Lipatov et al., Nanoscale, 2015; COD 1520546). The relaxed volume is 10.7% larger. In the measured cell, the relaxed fractional coordinates put every atom within 0.26 Å of its measured place."], "notes_on_the_results": {"notes": ["Relaxed TiS₃: space group P2_1/m, 8 atoms in the primitive cell, 20.05 Å³ per atom, 2.98 g/cm³", "Neighbours: Ti has 8 S (2 at 2.44, 4 at 2.47 and 2 at 2.66 Å). S1 has 1 S at 2.02 Å and 2 Ti at 2.47 Å. S2 has 1 S at 2.02 Å and 2 Ti at 2.47 Å. S3 has 4 Ti (2 at 2.44 and 2 at 2.66 Å). The shortest Ti–Ti distance is 3.40 Å.", "The strongest bonds, judged by their lengths, form layers, and the shortest contact between those is S–S at 4.21 Å.", "Formation energy: −1.104 eV per atom, from ω-Ti (space group P6/mmm; PBE0 puts this form 12 meV per atom lower than hcp Ti) and orthorhombic S₈ (space group Fddd).", "Magnetism: no moments. No lower state with moments came from a search in r²SCAN, or from a start with high spins in PBE0.", "r²SCAN had relaxed the crystal to 19.28 Å³ per atom.", "Band gap (PBE0): 1.73 eV, indirect, from Γ to the zone-boundary point k = (0, 0, 0.5). The least direct gap is 1.74 eV, at the zone-boundary point k = (0, 0, 0.5). On this structure r²SCAN's gap is 0.45 eV, and its least direct gap is 0.47 eV. Here k is in the reciprocal axes of the conventional cell."]}, "run_times": {"this_calculation": ["r²SCAN single point, 6 runs (8 atoms): from 3 s (80 k-points, light settings) to 7 s (256 k-points) on 4 vCPUs (AMD EPYC), summing to 31 s.", "r²SCAN relaxation, 2 runs (8 atoms): 6 s (252 k-points, 2 steps) and 16 s (126 k-points, 8 steps) on 16 vCPUs (Intel Xeon).", "PBE0 single point, 3 runs (8 atoms): from 12 s (96 k-points) to 56 s (70 k-points, spin-polarised) on 16 vCPUs, summing to 81 s.", "PBE0 single point, 2 runs (8 atoms, 70 k-points): 27 s and 77 s (spin-polarised) on 16 vCPUs.", "PBEsol+U single point (8 atoms, 18 k-points, spin-polarised): 3 s on 4 vCPUs (AMD EPYC).", "PBE0 relaxation (8 atoms, 70 k-points, 9 steps): 69 s on 16 vCPUs (Intel Xeon).", "r²SCAN single point with band energies (8 atoms, 144 k-points, bands at 225 k-points): 4 s on 16 vCPUs (AMD EPYC).", "r²SCAN single point with band energies (8 atoms, 144 k-points, bands at 10 k-points): 5 s on 4 vCPUs (AMD EPYC).", "PBE0 single point with band energies (8 atoms, 96 k-points, bands at 1 k-point): 16 s on 16 vCPUs (AMD EPYC).", "Together these used 82 vCPU-minutes."]}}